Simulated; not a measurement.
{"formula": "FeSiO3", "space_group": "C2/c", "property": "orbital make-up of the electronic states", "method": {"name": "r²SCAN+U (U = 2.5 eV on Fe), with Löwdin's projections of the states", "program": "our DFT code", "known_error": "In our tests on eleven compounds of Cr to Ni, VASP's U, which acts on other orbitals than our DFT code's, gave the d states 1 to 9 points more of the valence edge, in one made the lowest empty state another band's, and moved the d states' centre up by up to 0.4 eV and the anion's p down by up to 0.6 in the five where those were compared, while another choice of orbitals often changes a share by 10 to 60% of itself."}, "notes": ["Our DFT code projects the states on free atoms' orbitals, made orthogonal by Löwdin's method, and our own script averages over energy, so counts and shares are approximate.", "A shell's centre is the mean energy of the middle 80% of its filled states, over all its element's atoms, and its marks are the means around their 10% and 90% points. Its count includes its share of the bonds, so a formally empty shell has one too.", "What a shell has below the lowest energy that is counted, as in the 2s bands of N, O and F, is left out, so its count can be short.", "Energies are from the valence-band top, and states are counted down to −12 eV. A shell may have gaps between its marks, so its centre is a mean and needn't be a level. Weight in a distant band can pull a mark far out, and the centre too.", "The U lowers the filled states of the shell that it acts on and raises the empty ones, so these figures depend on its size.", "The shares of the highest filled and the lowest empty state are means over any states that are degenerate with them. Those within 0.3 eV can differ, since a flatter band nearby can outweigh that state.", "The remaining notes are on the crystal's structure and ground state.", "The measured crystal that matches it was made under high pressure, and may be only metastable at normal pressure.", "In our tests on oxides, the gap in r²SCAN with a U missed measured ones by 0.5 eV on average, and was about as often too wide as too narrow.", "r²SCAN+U can choose the wrong magnetic order, or give one to a crystal that really has none."], "caution": "Some of these results are doubtful; see the notes after them.", "structure": {"cell": {"a": 9.73, "b": 9.164, "c": 5.288, "beta": 108.69}, "sites": [["Fe", "4e", 0, 0.0966, 0.25], ["Fe", "4e", 0, 0.7455, 0.25], ["Si", "8f", 0.1993, 0.4145, 0.2377], ["O", "8f", 0.1206, 0.2614, 0.1306], ["O", "8f", 0.1246, 0.0864, 0.6598], ["O", "8f", 0.1448, 0.4719, 0.4834]], "relaxed_in": "r²SCAN+U (U = 2.5 eV on Fe)", "starting_structure": "a calculated one from the Materials Project"}, "values": {"filled_shells": {"Fe 3d": {"electrons_per_atom": 6.2, "centre_eV": -3.53, "lower_mark_eV": -6.4, "upper_mark_eV": -0.6}, "Si 3p": {"electrons_per_atom": 0.9, "centre_eV": -6.64, "lower_mark_eV": -8.8, "upper_mark_eV": -3.8}, "O 2p": {"electrons_per_atom": 5.2, "centre_eV": -4.91, "lower_mark_eV": -8.1, "upper_mark_eV": -2.5}}, "shares_within_0.3_eV_of_the_valence_band_top_percent": {"Fe 3d": 93, "O 2p": 5, "the rest": 1}, "shares_within_0.3_eV_of_the_conduction_band_bottom_percent": {"Fe 3d": 27, "O 2p": 5, "Si 3p": 2, "the rest": 66}, "shares_of_the_highest_filled_state_percent": {"Fe 3d": 94, "O 2p": 5, "the rest": 1}, "shares_of_the_lowest_empty_state_percent": {"Fe 3d": 15, "O 2p": 3, "the rest": 82}}, "ground_state": {"method": "r²SCAN+U", "program": "our DFT code", "energy_above_hull_meV_per_atom": 3, "magnetic_order": "antiferromagnetic"}, "notes_on_the_results": {"notes": ["The rest of the states lies in shells that aren't named, such as most elements' outer s, or in no orbital, as between the atoms. At the conduction-band bottom it is so large that the named shells are a poor description. Most metals' empty p shells aren't projected on, so their neighbours' counts and shares take in part of that weight.", "The remaining notes are on the crystal's structure and ground state.", "The crystal's relaxation moved far from the starting structure.", "The electrons with a U may settle in several states, and this is the lowest that a search found in this cell."]}, "run_times": {"this_property": ["Our DFT code, r²SCAN+U single point with density of states (40 atoms, 45 k-points, 396-point k-mesh for the density of states, spin-polarised): 3.8 min on 16 vCPUs (AMD EPYC)."]}}